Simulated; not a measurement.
{"formula": "Na5Al(PO4)2F2", "space_group": "P-3", "property": "electric field gradients and quadrupole couplings", "method": {"name": "r²SCAN", "program": "dft", "known_error": "In our tests on 74 crystals, 83 quadrupole couplings of various elements lay typically 10% from the measured ones, and within 25% four times in five, though small ones can be far off."}, "notes": ["The gradients are for atoms at rest. Vzz is the tensor's principal value of largest size. A coupling is the size of eQVzz/h, for the isotope's tabulated quadrupole moment Q (Stone, IAEA, INDC(NDS)-0833, 2021). A site's number counts its element's sites in the structure's order.", "The remaining notes are on the crystal's structure and ground state.", "The gap in r²SCAN is typically 20 to 30% too narrow, by our tests."], "caution": "Some of these results are doubtful; see the notes after them.", "structure": {"cell": {"a": 10.439, "c": 6.58}, "sites": [["Na", "1a", 0, 0, 0], ["Na", "1b", 0, 0, 0.5], ["Na", "2d", "1/3", "2/3", 0.0862], ["Na", "2d", "1/3", "2/3", 0.5249], ["Na", "3e", 0.5, 0, 0], ["Na", "6g", 0.1452, 0.3152, 0.2666], ["Al", "3f", 0.5, 0, 0.5], ["P", "6g", 0.1843, 0.3705, 0.75], ["O", "6g", 0.0787, 0.6498, 0.7018], ["O", "6g", 0.0975, 0.201, 0.7436], ["O", "6g", 0.1277, 0.4316, 0.5782], ["O", "6g", 0.1746, 0.4316, 0.9562], ["F", "6g", 0.1376, 0.6176, 0.3105]], "relaxed_in": "r²SCAN", "starting_structure": "a calculated one from the Materials Project"}, "values": {"sites": {"Na1": {"Vzz_1e21_V_per_m2": -0.56, "asymmetry": 0.0, "isotope": "23Na", "quadrupole_coupling_size_MHz": 1.41, "highest_NQR_line_MHz": 0.703}, "Na2": {"Vzz_1e21_V_per_m2": -0.5, "asymmetry": 0.0, "isotope": "23Na", "quadrupole_coupling_size_MHz": 1.25, "highest_NQR_line_MHz": 0.627}, "Na3": {"Vzz_1e21_V_per_m2": 0.94, "asymmetry": 0.0, "isotope": "23Na", "quadrupole_coupling_size_MHz": 2.36, "highest_NQR_line_MHz": 1.18}, "Na4": {"Vzz_1e21_V_per_m2": 1.59, "asymmetry": 0.0, "isotope": "23Na", "quadrupole_coupling_size_MHz": 4.0, "highest_NQR_line_MHz": 2.0}, "Na5": {"Vzz_1e21_V_per_m2": 1.88, "asymmetry": 0.54, "isotope": "23Na", "quadrupole_coupling_size_MHz": 4.72, "highest_NQR_line_MHz": 2.47}, "Na6": {"Vzz_1e21_V_per_m2": 0.45, "asymmetry": 0.95, "isotope": "23Na", "quadrupole_coupling_size_MHz": 1.13, "highest_NQR_line_MHz": 0.644}, "Al": {"Vzz_1e21_V_per_m2": -0.52, "asymmetry": 0.71, "Vzz_axis": "towards a neighbouring O", "isotope": "27Al", "quadrupole_coupling_size_MHz": 1.86, "highest_NQR_line_MHz": 0.515}, "P": {"Vzz_1e21_V_per_m2": -2.47, "asymmetry": 0.95}, "O1": {"Vzz_1e21_V_per_m2": 10.0, "asymmetry": 0.16, "isotope": "17O", "quadrupole_coupling_size_MHz": 6.19, "highest_NQR_line_MHz": 1.85}, "O2": {"Vzz_1e21_V_per_m2": 7.97, "asymmetry": 0.1, "isotope": "17O", "quadrupole_coupling_size_MHz": 4.93, "highest_NQR_line_MHz": 1.48}, "O3": {"Vzz_1e21_V_per_m2": 10.0, "asymmetry": 0.1, "isotope": "17O", "quadrupole_coupling_size_MHz": 6.19, "highest_NQR_line_MHz": 1.85}, "O4": {"Vzz_1e21_V_per_m2": 8.0, "asymmetry": 0.04, "isotope": "17O", "quadrupole_coupling_size_MHz": 4.95, "highest_NQR_line_MHz": 1.49}, "F": {"Vzz_1e21_V_per_m2": 5.96, "asymmetry": 0.19}}}, "ground_state": {"method": "r²SCAN", "program": "dft", "energy_above_hull_meV_per_atom": 0, "magnetic_order": "none"}, "notes_on_the_results": {"notes": ["By Löwdin's projections, Al's p orbital along the axis of Vzz holds 0.44 electrons, and the two across it 0.41 each on average. These counts move charge from anions to cations, so they compare only between sites with like neighbours, and to about 0.03 electron. In our tests an imbalance of under 0.2 electron followed the gradient poorly.", "Where the asymmetry is near 1, Vzz's sign and axis say little."]}, "run_times": {"this_property": ["r²SCAN single point with electric field gradients (54 atoms, 72 k-points): 16 s on 16 vCPUs (AMD EPYC).", "r²SCAN single point (54 atoms, 72 k-points): 27 s on 16 vCPUs (AMD EPYC).", "Together these used 11 vCPU-minutes."]}}